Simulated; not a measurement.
{"formula": "RbOH·H2O", "space_group": "Cmc2_1", "property": "point defect", "of": {"defect": "Sr on Rb's site"}, "method": {"name": "DD-RSH-CAM supercell at one k-point, with the atoms held where r²SCAN left them after a search in PBEsol, and corrected for its size", "program": "VASP 6.6.1, with our DFT code for the band gap and the permittivities, and pydefect 0.10.1 for the correction", "known_error": "Seventeen donors' levels were 0.19 eV from measured ones on average, but the six deeper than 0.1 eV were 0.4 off and the worst 1.7."}, "notes": ["Charges from +1 to −1 were calculated, in a supercell of 72 atoms whose images lie 10.3 Å apart. There, at one mean-value k-point, away from Γ, VASP relaxed eleven defect structures with PBEsol, and then, with r²SCAN, the best at each charge that the defect held. A relaxation stops, often at its first step in the second functional, once it is predicted to gain under 4 meV more in the first or 8 meV in the second, and that gain is counted. One that runs out of steps may have up to 50 meV left. The size correction (after Kumagai and Oba) uses a static permittivity of 5.1 to 8.0 by axis.", "VASP then ran DD-RSH-CAM on four of the defect's structures and on the perfect cell, with the atoms held. Those are the states that were stable in r²SCAN or might become so, and the hybrid hasn't tested any other charge. The valence-band top is the perfect cell's highest level, moved by r²SCAN's step from its k-point to the true top, and the gap of 9.2 eV is DD-RSH-CAM's by our DFT code. DD-RSH-CAM's share of exact exchange falls from 100% at short range to 43% at long range, which is the inverse of the crystal's electronic permittivity, and is half way between at 0.4 Å.", "This Sr has its usual valence at a charge of +1, so at −1 the last electrons may be trapped on the host's atoms beside it. Only the nearest neighbours are listed, so longer bonds may be left out.", "In our tests on nine oxides of Zn, Cd or main-group metals, DD-RSH-CAM's gap was always wider than the measured one, by 0.7 eV on average. So this gap may be too wide, and levels may lie nearer one edge or both than is given.", "The remaining notes are on the crystal's structure and ground state.", "The gap in r²SCAN is typically 20 to 30% too narrow, by our tests."], "caution": "Some of these results are doubtful; see the notes after them.", "structure": {"cell": {"a": 4.225, "b": 10.909, "c": 5.973}, "sites": [["Rb", "4a", 0, 0.1526, 0], ["O", "4a", 0, 0.1592, 0.4905], ["O", "4a", 0, 0.4666, 0.1015], ["H", "4a", 0, 0.4892, 0.2582], ["H", "8b", 0.1914, 0.1088, 0.5355]], "relaxed_in": "r²SCAN", "starting_structure": "a calculated one from the Materials Project"}, "values": {"host_band_gap_eV": 9.18, "stable_charges": [1, -1], "transition_levels": [{"charges": "+1/-1", "above_valence_band_eV": 8.63, "below_conduction_band_eV": 0.56}]}, "ground_state": {"method": "r²SCAN", "program": "our DFT code", "energy_above_hull_meV_per_atom": 0, "magnetic_order": "none"}, "notes_on_the_results": {"notes": ["As the Fermi level rises through the gap, the defect's charge goes from +1 to −1. (+1/−1) lies 8.63 eV above the valence-band top and 0.56 eV below the conduction-band bottom. It takes more than one electron at once (negative U), and there the charge 0 lies 0.17 eV higher.", "Counting from the valence-band top, the study from r²SCAN's energies, in HSE06's gap of 6.1 eV, has (+1/0) shallow, about 0.15 eV from the conduction-band bottom by a hydrogen-like model.", "At a charge of +1, it has 8 O at 2.58 to 3.44 Å and 10 H at 2.78 to 3.14 Å, where Rb had 12 H at 2.92 to 3.33 Å and 10 O at 2.93 to 3.48 Å (of which 2 O are now 3.67 Å away and 2 H are now 3.21 Å away). At a charge of −1, it has 8 H at 2.47 to 3.19 Å and 5 O at 2.57 to 2.72 Å, where Rb had 12 H at 2.92 to 3.33 Å and 10 O at 2.93 to 3.48 Å (of which 5 O are now 4.05 to 4.54 Å away and 4 H are now 3.90 to 4.07 Å away), and lies 0.7 Å off the site, and 2 H atoms have moved 1.9 Å off their sites.", "At a charge of −1, DD-RSH-CAM leaves a force of 1.3 eV/Å, net of any in the perfect cell, on an atom, so that state might gain up to some tenths of an eV by relaxing.", "At a charge of −1 at least one starting structure didn't settle, or rearranged the whole cell, and is left out. At a charge of −1 the extra electrons spread widely from each of the search's usual starting structures that settled in PBEsol, whose conduction band lies too low. So four distorted starting structures were relaxed again at a k-point where that band lies 0.95 eV higher. The lowest structure that kept those electrons localised was relaxed in r²SCAN at the usual k-point, and kept them there too.", "These further numbers aren't settled. Another state at a charge of 0 isn't counted, since some of the charge is in a band. If it is counted, then by DD-RSH-CAM's own states, at +1, 0 and −1, (+1/0) lies 0.62 eV below the conduction-band bottom, and (0/−1) lies 0.49 eV below the conduction-band bottom. The energy of so spread an electron depends on the cell. At its one k-point, the perfect crystal's lowest empty level lies 0.59 eV above the conduction-band bottom, and the electron gains up to 0.81 eV by exchange with itself.", "Another form of this crystal is 1 meV per atom lower, so this one may be unstable to a distortion that this supercell can't hold."]}, "run_times": {"this_property": ["Our DFT code, r²SCAN DFPT permittivity and Born charges with their ground state (12 atoms, 80 k-points, further k-points of its own for the field's response): 10 s on 16 vCPUs (AMD EPYC).", "Our DFT code, RPA@r²SCAN dielectric matrix at one q-point with its ground state (12 atoms, 6 k-points, 1,235 empty bands, 150 eV screening cutoff): 43 s on 16 vCPUs (Intel Xeon).", "Our DFT code, DD-RSH-CAM single point (12 atoms, 48 k-points): 27 s on 16 vCPUs (Intel Xeon).", "Our DFT code, DD-RSH-CAM's screened stand-in single point with band energies (12 atoms, 48 k-points, bands at 1 k-point): 33 s on 16 vCPUs (Intel Xeon).", "Our DFT code, r²SCAN single point (12 atoms, 80 k-points): 7 s on 4 vCPUs (Intel Xeon).", "Our DFT code, HSE06 single point with band energies (12 atoms, 48 k-points, bands at 1 k-point): 20 s on 16 vCPUs (Intel Xeon).", "Our DFT code, r²SCAN single point with band energies (12 atoms, 144 k-points, bands at 4 k-points): 13 s on 4 vCPUs (Intel Xeon).", "Our DFT code, r²SCAN DFPT Γ-point phonons, permittivity and Born charges with their ground state (12 atoms, 80 k-points, further k-points of its own for the field's response): 17 s on 16 vCPUs (AMD EPYC).", "pydefect, finite-size charge corrections, 13 runs: 2 to 3 s each on 4 vCPUs, summing to 32 s.", "Its runs, timed or not, include those on the perfect crystal, and the semilocal search for the defect's structures."]}}